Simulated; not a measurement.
{"what": "The passage of one Zr atom through graphene with no defect.", "series": ["Metals through graphene with no defect (the metal changes)", "Zr through openings in graphene (the opening changes)", "Zr through sheets with no defect (the sheet changes)"], "method": "Plane-wave PAW DFT in our DFT code, with a smooth cutoff about 390 eV, Gaussian smearing of 0.05 eV, a dipole correction and a search for lower electronic states at each minimum and top. Structures, and every value that names no other method, are from r²SCAN+rVV10 on a shifted 2×2 k-mesh, at its own lattice constant. The values of HSE06+rVV10, rev-vdW-DF2, RPBE are single points at those structures, and not their own minima or saddles. HSE06's rVV10 has our DFT code's own fitted damping. RPBE has no dispersion. Each value under energies includes the change that r²SCAN+rVV10 gave on a shifted 4×4 k-mesh. The periodic cell is neutral, with one guest, and the sheet free-standing, with no substrate, metal film or field. Energies are static, with no zero-point or thermal terms, and with collinear spin and no spin–orbit coupling.", "search": "The learned potential PET-MAD-S 1.6 proposed the structures: it dropped the atom on up to ten spots of each face (or of one, where they're alike) and put it at 16 random places in the sheet, all within 2.3 Å of the cell's middle, and relaxed 5 ways through, of which 1 had its minima relaxed in DFT. The minima and tops given here were then relaxed in r²SCAN+rVV10, with every atom free and the cell fixed, the tops by a climbing elastic band. The atom was also dropped on any of the usual sites that those lacked in r²SCAN+rVV10 itself. The path is the lowest over all those hops, which may be joined through copies by symmetry. Hops that looked far lower than the highest weren't climbed. No path was tried on which the atom stays behind in place of one of the sheet's, so a lower route may exist.", "lab_check": "The barriers are unchecked, as we found no measured one for a metal's passage through a known opening. Against related measurements, mostly on supported sheets or bulk crystals, r²SCAN+rVV10 missed two of our marks. Taking a top under the free atom's energy plus 0.3 eV as passable, it gave 4 of 5 reported outcomes (3 of them inferred with DFT's help), but not the only one that was blocked, Au at bilayer silica. For K on graphene it gave a binding 46% (0.46 eV) stronger, and a height just over 7% lower, than those on graphite, against marks of 25% and 7%. It met our marks on 6 bond lengths in graphene's holes (1.2% off on average; 4 are EXAFS fits of N-doped carbon powders) and on adatoms' sites and magnetism (5 of 6 right, but not Co's site).", "known_errors": "The search can miss a lower path or minimum. A second one, with other random starts and twice the effort, moved 5 of 58 random cases' barriers by over 0.1 eV: one down by 0.4 eV (53%), and four up by 8 to 14%. Another learned potential led DFT to a barrier over 0.1 eV lower in 2 of 27 (by 4 to 5%), and to such a deeper minimum in 1 of 28 (by 7% of its binding). Cells about twice as large moved 10 barriers by 0.05 eV on average (1.5% of their mean, but 45% of the smallest), and their binding energies by up to 7%, though the cases that depend most on the k-mesh weren't among them. In 4 cases VASP, on the same structures, differed by up to 0.02 eV in the barrier (at most 8%) and up to 0.13 eV in the binding energy (29% of that one).", "definitions": "A minimum counts if the guest has pulled none of the sheet's atoms from its place, or else only where no other was found. A landing is the lowest such one that an atom dropped from that side relaxed into, which can lie within the sheet, or at which the proposed paths stopped at over 0.5 Å from the middle on that side, if the way from there has the same top. A barrier is the path's top over that landing, so it leaves out the energy to get away again afterwards. The binding energy is the free atom's and the empty sheet's, less that of the deepest minimum that counts, which needn't lie on the path. A height is over the sheet's middle plane, as that lies about the atom. The solid metal is hcp Zr.", "empty_sheet": {"cell": "C72", "unstrained_lattice_constant_A": 2.455, "faces_are_alike": true, "widest_straight_channel_radius_to_the_nuclei_A": 1.42, "buckling_A": 0.02, "cell_moment_muB": {"r²SCAN+rVV10": 0.0, "HSE06+rVV10": 0.0, "rev-vdW-DF2": 0.0, "RPBE": 0.0}, "work_function_of_the_upper_face_eV": 4.26}, "free_atom_moment_muB": {"r²SCAN+rVV10": 4.0, "HSE06+rVV10": 4.0, "rev-vdW-DF2": 2.0, "RPBE": 2.0}, "outcome": "In r²SCAN+rVV10 the cell's moment is 3 μB at the upper landing and 1 at the top, so the barrier assumes that the spin changes freely on the way.", "energies": {"barrier_from_above_eV": {"r²SCAN+rVV10": 7.2, "HSE06+rVV10": 7.57, "rev-vdW-DF2": 6.77, "RPBE": 6.46}, "binding_energy_eV": {"r²SCAN+rVV10": 1.86, "HSE06+rVV10": 2.01, "rev-vdW-DF2": 2.15, "RPBE": 1.39}, "top_over_the_free_atom_eV": {"r²SCAN+rVV10": 5.33, "HSE06+rVV10": 5.56, "rev-vdW-DF2": 4.62, "RPBE": 5.07}, "deepest_minimum_over_the_solid_metal_eV": {"r²SCAN+rVV10": 4.09}, "top_over_the_solid_metal_eV": {"r²SCAN+rVV10": 11.29}}, "agreement": {"barrier_from_above": "The 4 functionals span 1.11 eV (15% of r²SCAN+rVV10's value), and agree on the sign.", "binding_energy": "The 4 functionals span 0.76 eV (41% of r²SCAN+rVV10's value), and agree on the sign.", "top_over_the_free_atom": "The 4 functionals span 0.94 eV (18% of r²SCAN+rVV10's value), and agree on the sign."}, "rates": {"about": "log₁₀ of the passages a second of an atom at the upper landing, by Arrhenius's law with an assumed, and not calculated, attempt frequency of 10¹³ per second. It leaves out getting away on the far side, and the atom's leaving by easier ways.", "at_100_C": {"r²SCAN+rVV10": -84.2, "HSE06+rVV10": -89.2, "rev-vdW-DF2": -78.4, "RPBE": -74.2, "spread_in_decades": 15.0}, "at_400_C": {"r²SCAN+rVV10": -40.9, "HSE06+rVV10": -43.7, "rev-vdW-DF2": -37.7, "RPBE": -35.4, "spread_in_decades": 8.3}}, "landing_from_above": {"height_A": 2.01, "nearest_neighbours_A": {"C": [2.47, 2.47, 2.47, 2.47, 2.47, 2.47]}, "guest_hirshfeld_moment_muB": 2.46, "guest_bader_charge_e": 0.84, "largest_move_of_a_sheet_atom_A": 0.02, "cell_moment_muB": {"r²SCAN+rVV10": 3.25, "HSE06+rVV10": 3.28, "rev-vdW-DF2": 3.0, "RPBE": 3.04}, "work_function_of_the_upper_face_eV": 3.6}, "top_of_the_path": {"height_A": -0.42, "nearest_neighbours_A": {"C": [2.03, 2.03, 2.21, 2.22, 2.39, 2.4, 2.44, 2.46]}, "guest_hirshfeld_moment_muB": 0.0, "guest_bader_charge_e": 2.05, "sheet_bonds_opened": ["C–C from 1.42 to 3.41 Å", "C–C from 1.42 to 3.44 Å"], "largest_move_of_a_sheet_atom_A": 1.89, "cell_moment_muB": {"r²SCAN+rVV10": 1.03, "HSE06+rVV10": 2.0, "rev-vdW-DF2": 1.03, "RPBE": 1.02}, "about_the_moments": "On the finer k-mesh r²SCAN+rVV10 gives the cell 1.6 μB, so these moments, and the splitting of any levels, come partly from the coarser one.", "work_function_of_the_upper_face_eV": 4.24, "energy_of_bending_the_sheet_alone_eV": 13.94}, "path": {"about": "From above to below, in r²SCAN+rVV10, without the finer mesh. Energies count from the landing from above, and the images' include the smearing's entropy.", "steps": [{"minimum_eV": 0.0, "height_A": 2.01, "nearest_neighbours_A": {"C": [2.47, 2.47, 2.47, 2.47, 2.47, 2.47]}}, {"hop": "climbed", "top_eV": 7.12, "images_height_A": [2.01, 2.12, 1.7, 1.49, 0.63, -0.42, -1.58, -2.0, -2.01], "images_eV": [0.0, 0.53, 4.65, 4.66, 6.49, 7.13, 2.71, 0.01, 0.0], "images_cell_moment_muB": [3.2, 3.3, 0.0, 0.0, 2.0, 1.0, 1.0, 3.2, 3.2]}, {"minimum_eV": 0.0, "height_A": -2.01, "nearest_neighbours_A": {"C": [2.47, 2.47, 2.47, 2.47, 2.47, 2.47]}}]}, "structures": {"about": "Cartesian positions in Å, from r²SCAN+rVV10, of the guest and of 24 of the sheet's atoms about its way.", "cell": [[14.728, 0.0, 0.0], [-7.364, 12.755, 0.0], [0.0, 0.0, 14.0]], "empty": ["C 0.00 1.42 0.00", "C 1.23 0.71 0.01", "C -1.23 3.54 0.00", "C 0.00 2.83 0.00", "C 2.45 -2.83 0.00", "C 1.23 -0.71 0.01", "C 2.45 -1.42 0.01", "C 2.45 1.42 0.01", "C 3.68 0.71 0.01", "C 1.23 3.54 0.00", "C 2.45 2.83 0.01", "C 3.68 -0.71 0.01", "C -3.68 0.71 0.00", "C -2.45 -2.83 0.00", "C -1.23 -3.54 0.00", "C -3.68 -0.71 0.00", "C -2.45 -1.42 0.00", "C -2.45 1.42 0.00", "C -1.23 0.71 0.00", "C -2.45 2.83 -0.01", "C 0.00 -2.83 0.01", "C 1.23 -3.54 0.00", "C -1.23 -0.71 0.00", "C 0.00 -1.42 0.01"], "landing_from_above": ["Zr 0.00 0.00 2.01", "C 0.00 1.43 -0.01", "C 1.24 0.71 -0.01", "C -1.23 3.55 0.00", "C 0.00 2.85 0.00", "C 2.46 -2.84 0.00", "C 1.24 -0.71 -0.01", "C 2.47 -1.43 0.00", "C 2.47 1.43 0.00", "C 3.69 0.71 0.00", "C 1.23 3.55 0.00", "C 2.46 2.84 0.00", "C 3.69 -0.71 0.00", "C -3.69 0.71 0.00", "C -2.46 -2.84 0.00", "C -1.23 -3.55 0.00", "C -3.69 -0.71 0.00", "C -2.47 -1.43 0.00", "C -2.47 1.43 0.00", "C -1.24 0.71 -0.01", "C -2.46 2.84 0.00", "C 0.00 -2.85 0.00", "C 1.23 -3.55 0.00", "C -1.24 -0.71 -0.01", "C 0.00 -1.43 -0.01"], "top_of_the_path": ["Zr 0.42 -0.76 -0.10", "C 0.02 1.47 -0.87", "C 1.34 0.86 -0.91", "C -1.24 3.57 -0.44", "C -0.01 2.87 -0.55", "C 2.51 -2.91 0.62", "C 1.46 -1.18 1.82", "C 2.54 -1.49 0.91", "C 2.47 1.46 -0.35", "C 3.64 0.72 0.07", "C 1.22 3.57 -0.37", "C 2.46 2.88 -0.26", "C 3.65 -0.69 0.40", "C -3.71 0.73 -0.36", "C -2.44 -2.80 0.06", "C -1.23 -3.51 0.41", "C -3.73 -0.69 -0.25", "C -2.50 -1.40 -0.37", "C -2.48 1.44 -0.55", "C -1.29 0.72 -0.87", "C -2.47 2.86 -0.44", "C 0.02 -2.95 0.91", "C 1.26 -3.62 0.61", "C -1.42 -0.73 -0.95", "C 0.29 -1.84 1.82"]}, "run_times": ["relaxation with r²SCAN+rVV10 in our DFT code (2 atoms): 4 s on 8 vCPUs (AMD EPYC).", "starting structures, relaxed by the learned potential PET-MAD-S 1.6 (72 atoms): 62 s on 4 vCPUs (AMD EPYC).", "r²SCAN+rVV10 relaxations in our DFT code, with searches for lower electronic states, 6 runs (72 to 73 atoms): 69 to 311 s each on 16 vCPUs (AMD EPYC).", "a search for resting places and paths, by the learned potential PET-MAD-S 1.6 (73 atoms): 638 s on 8 vCPUs (AMD EPYC).", "r²SCAN+rVV10 climbing elastic band in our DFT code, with a search for lower electronic states at its top (73 atoms): 1,706 s on 16 vCPUs (AMD EPYC).", "single points in our DFT code, with searches for lower electronic states, by r²SCAN+rVV10, rev-vdW-DF2, RPBE, 4 runs (1 to 73 atoms): 99 to 429 s each on 16 vCPUs (AMD EPYC).", "HSE06+rVV10 single point in our DFT code, started from r²SCAN+rVV10's, with searches for lower electronic states, 3 runs (1 to 73 atoms): 13 to 46 s each on one H200.", "single points in our DFT code, with searches for lower electronic states, by r²SCAN+rVV10 (72 atoms): 225 s on 16 vCPUs (AMD EPYC).", "r²SCAN+rVV10 single points of the free atom in our DFT code, from 2 starts of its spin, with searches for lower electronic states (1 atoms): 224 s on 8 vCPUs (Intel Xeon).", "rev-vdW-DF2 single points of the free atom in our DFT code, from 2 starts of its spin, with searches for lower electronic states (1 atoms): 248 s on 8 vCPUs (Intel Xeon).", "RPBE single points of the free atom in our DFT code, from 2 starts of its spin, with searches for lower electronic states (1 atoms): 140 s on 8 vCPUs (Intel Xeon).", "HSE06+rVV10 single points of the free atom in our DFT code, from 2 starts of its spin, with searches for lower electronic states (1 atoms): 227 s on 8 vCPUs (AMD EPYC).", "HSE06+rVV10 single point in our DFT code, started from r²SCAN+rVV10's, with searches for lower electronic states (72 atoms): 30 s on one H100.", "r²SCAN+rVV10 relaxation of the solid metal in our DFT code (2 atoms): 18 s on 8 vCPUs (Intel Xeon)."]}